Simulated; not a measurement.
{"formula": "Ca5PbSe6", "space_group": "C2/m", "property": "band gap", "method": {"name": "HSE06, without phonons or spin–orbit coupling, but for the values that name the coupling", "program": "dft", "known_error": "In our tests on 150 semiconductors to which it gave 1 to 4 eV, HSE06 missed the measured gap by 0.3 eV on average, and was up to about 1 eV too narrow in ionic ones."}, "notes": ["HSE06's band edges were sought on its k-mesh, at points where the ground state's bands lie at or near their edges, and where its own levels pointed to a narrower gap. So a place that symmetry doesn't fix is usually taken from those bands, and is only rough.", "The change that spin–orbit coupling makes to the gap is from HSE06 made self-consistent with it.", "Coordinates of k are in the reciprocal axes of the conventional cell."], "structure": {"cell": {"a": 7.299, "b": 12.64, "c": 7.293, "beta": 109.5}, "sites": [["Ca", "2a", 0, 0, 0], ["Ca", "4g", 0, 0.3358, 0], ["Ca", "4h", 0, 0.1673, 0.5], ["Pb", "2d", 0, 0.5, 0.5], ["Se", "4i", 0.2437, 0, 0.7542], ["Se", "8j", 0.2445, 0.1705, 0.2456]], "relaxed_in": "r²SCAN+rVV10", "starting_structure": "a calculated one from the Alexandria database"}, "values": {"band_gap_eV": 3.1, "gap_type": "indirect", "valence_top_at": "near k = (0.23, 0, 0.24)", "conduction_bottom_at": "zone-boundary point k = (0, 1, 0)", "least_direct_gap_eV": 3.48, "least_direct_gap_at": "zone-boundary point k = (0, 1, 0)", "band_gap_with_spin_orbit_eV": 3.07, "least_direct_gap_with_spin_orbit_eV": 3.28}, "ground_state": {"method": "r²SCAN+rVV10", "program": "dft", "energy_above_hull_meV_per_atom": 13, "band_gap_eV": 2.66, "band_gap_with_spin_orbit_eV": 2.63, "magnetic_order": "none"}, "run_times": {"this_property": ["HSE06 single point with band energies, 2 runs (12 atoms): 22 s (18 k-points, bands at 2 k-points) and 31 s (36 k-points, bands at 5 k-points) on 16 vCPUs.", "HSE06+SOC single point with band energies (12 atoms, 18 k-points, bands at 2 k-points): 1.7 min on 32 vCPUs (Intel Xeon).", "Together these used 67 vCPU-minutes."]}}